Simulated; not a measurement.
{"property": "capture of carriers at a defect's level", "host": "rutile TiO₂", "formula": "TiO2", "space_group": "P4_2/mnm", "defect": "W on a site of Ti", "symbol": "W_Ti", "level": "(+2/+1)", "series": ["Capture at the levels of W_Ti in rutile TiO₂", "Capture at the (+2/+1) level of W_Ti in rutile TiO₂, alone and with a neighbouring defect", "Capture at the (+2/+1) level of defects on a site of Ti in rutile TiO₂", "Capture at the (+2/+1) level of W on a cation's site, in several hosts"], "method": "Every value is calculated by DFT, and not measured, in our plane-wave PAW DFT code. Each is under its method's name: the screened hybrid HSE06; DD-r²SCAN, which is r²SCAN with a share of 1/ε∞ = 0.143 of unscreened exact exchange; the middle-range hybrid HISS; or plain r²SCAN, whose gap is too narrow. The cell has 144 sites, on r²SCAN's lattice, with one mean-value k-point and smooth cutoffs centred on 510 eV (HSE06 and HISS) and 540 eV (DD-r²SCAN and r²SCAN). Each charge's start came from a search of many sites, shapes and spins in r²SCAN and HSE06. HSE06 relaxed those starts. To find two states that a downhill path joins, one charge's structure is then given the other charge and relaxed. Each method relaxed both states at those spins, and followed each along the line through the minima, with closed shells kept unpolarised. Lower electronic states were searched for at both minima's structures, and not at the other points. The points take a looser SCF tolerance than the default, which moved a test's energy by under 0.2 meV. Where the carrier leaves its orbital on the defect, the difference of the two curves is extended as a straight line. Levels have Kumagai and Oba's correction (Phys. Rev. B 89, 195205), and count from that method's own band edges. The ions beyond the cell are added, as a second vibration that a point charge displaces, to the relaxation energies, Huang–Rhys factors, light, barriers and cross-sections. Cross-sections follow Alkauskas, Yan and Van de Walle (Phys. Rev. B 90, 075202), on each method's anharmonic curves. All take HSE06's electron–phonon coupling with the bands within 26 meV of the edge, uncorrected for the cell's charge, and a point charge's Sommerfeld factor at HSE06's harmonic mean mass. That analysis is by our own code. There is no spin–orbit coupling, dispersion term, vibrational entropy or narrowing of the gap by vibrations.", "lab_check": {"result": "This kind missed most of the marks that were set before it was compared with measurements. Only its levels passed. The figures are HSE06's, mostly for Si, Ge and GaN, and no gate oxide or silicon nitride was checked.", "levels": "Passed in HSE06 and DD-r²SCAN, and missed in the other two. 55 of 57 were found, and missed by 0.13 eV on average (10% of the gap), and by up to 0.67. DD-r²SCAN's missed by 0.13, HISS's by 0.18 and r²SCAN's by 0.28. Differences within a host missed by 0.14 eV, which is 90% of their mean size, though those over 0.2 eV had the right sign in 93% of pairs. The only three in oxides (Ga₂O₃ and ZnO) were all about 0.4 eV too shallow (34 to 71% of their depth). HSE06's gaps of GaN and AlN are 8% too narrow, and the other hybrids' 5 to 16% too wide. Oxides' gaps may be further off.", "relaxation_energies": "Missed. 20 were too large by 0.17 eV on average (53% of the measured mean), as an offset and not a factor, and the other hybrids' were larger still. In GaN about 0.07 eV of that comes from how the measured ones are defined. Changes within a host were good to 28%, and those over 0.1 eV had the right sign in 96% of pairs. Ten phonon energies were 37% too low, largely as they leave out the ions beyond the cell.", "light": "Missed. All 16 energies were too low, by 0.45 eV on average (17%; DD-r²SCAN's missed by 12% and HISS's by 11%) and by up to 1.3 in ZnO, though changes over 0.2 eV within a host all had the right sign. Ten widths in GaN were within 11% on average, but their order was unreliable.", "cross_sections": "Missed badly. 30 of 44 got a value. The 16 that release under three times their relaxation energy were off by a median factor of 10, and by up to 10⁵. The other 14 were off by a median factor of about 6,000, and by up to 10¹⁰ or more, nearly all too low, as were all 7 at attractive centres.", "barriers": "Missed. The cross-sections' own had a value for only 11, which missed by 0.02 eV on average, or as much as their size. Of the 16 classical barriers on the curves, 8 were under 0.1 eV, and the rest were 0.12 to 2.3 eV. So a high barrier or a small cross-section here doesn't show that the real capture is slow."}, "known_error": "A random sample, of 69 levels of 25 defects, was repeated in HSE06 in a cell about twice as large, at one k-point. In gaps over 2 eV the levels moved by 0.3% of the gap on average, the relaxation energies by 1.5% of their mean and the barriers by 5% of theirs. In narrower gaps those were 1.3%, 7% and 27%, the last mostly in a few cases. Cross-sections typically moved under twofold, but at worst by over 10⁵ (in Ge). By the later, fuller set of those repeats, about one in nine distances between the minima, and one in seven Huang–Rhys factors, moved by 10% or more. Searching 26 crossings in all coordinates changed their barriers by about 20% of their mean, and lowered 5 by over 0.1 eV. In a small cell, VASP's HSE06 repeated 172 sums of the two relaxation energies to 0.3% of their mean in the wider gaps, and to 0.5% in the narrower. In one more it ended in another electronic state, and was 55% higher. A barrier that rests on an extended curve is rough. Searching 47 defects again, with three times the random moves, found a state that was over 0.1 eV lower at 5 of their 154 stable charges (3%), all in oxides.", "definitions": "Q is the mass-weighted distance along the straight line from the higher charge's minimum (x = 0) to the lower's (x = 1). A charge's relaxation energy is its energy at the other's structure above its own minimum. Its phonon energy is from the cell's curvature along Q about that minimum, and its Huang–Rhys factor counts the phonons in its relaxation. A barrier on the curves is the least classical energy at which the two states meet, with the carrier at its band's edge. Tunnelling or a crossing off the line can make a real activation energy far lower, and a repulsive centre's field adds to it. Marcus's is (released − λ)²/4λ, for the mean relaxation energy λ, where the two are within twofold. A capture is inverted if it releases more than the final charge's relaxation energy. Light's energies are vertical ones, between the level and that band's edge. They're given where they lie in the gap and both charges keep the carrier on the defect, and don't show that it glows. A width is at half height, for a Gaussian. It takes one vibration along the line for all those in the cell, and so is narrower than they would give wherever soft and stiff ones both take part. A cross-section is for direct capture by many phonons alone, into one final structure, and is the coefficient over √(3kT/m), with the density-of-states mass. It leaves out capture through excited or hydrogen-like states, other vibrations, Auger capture and light, so a real one can be far larger. The carrier is taken to be in its band, though many oxides trap holes by themselves. A host's atom between the sites, with an empty site beside it, has sometimes just swung aside by about 1 Å, with its bonds whole. A small v is a vacancy.", "notes_with_values_in_HSE06_unless_they_name_another_method": ["This host has a very soft polar vibration, so its values depend more than most on the cell and the lattice.", "In this host HSE06 traps a hole with no defect, about 0.23 eV from its band's edge, and an electron about 0.21 eV from its own. So a defect binds one only by as much as its level is deeper than that.", "Some of these results are doubtful; see the notes after them."], "band_gap_eV": {"HSE06": 3.42, "DD-r²SCAN": 3.47, "HISS": 4.16, "r²SCAN": 2.22}, "level_above_valence_band_eV": {"HSE06": 3.06, "DD-r²SCAN": 3.06, "HISS": 3.39}, "distance_between_the_minima_u½Å": {"HSE06": 3.28, "DD-r²SCAN": 2.85, "HISS": 2.18}, "longest_move_of_an_atom_Å": {"HSE06": 0.16, "DD-r²SCAN": 0.13, "HISS": 0.11}, "part_of_each_relaxation_energy_from_ions_beyond_the_cell_eV": 0.26, "states": [{"charge": 2, "net_spin_μB": 0, "structure_in_HSE06": "One W lies on a 6-fold site of Ti, with 6 O at 1.84 to 2.05 Å.", "relaxation_energy_eV": {"HSE06": 1.05, "DD-r²SCAN": 1.02, "HISS": 1.13}, "phonon_energy_meV": {"HSE06": 27, "DD-r²SCAN": 30, "HISS": 41}, "Huang_Rhys_factor": {"HSE06": 32.0, "DD-r²SCAN": 28.0, "HISS": 24.0}}, {"charge": 1, "net_spin_μB": 1, "structure_in_HSE06": "One W lies on a 6-fold site of Ti, with 6 O at 1.86 to 1.98 Å.", "relaxation_is_a_rough_one_from_an_extended_curve_in": "HSE06, DD-r²SCAN and HISS", "relaxation_energy_eV": {"HSE06": 0.96, "DD-r²SCAN": 0.92, "HISS": 1.11}, "phonon_energy_meV": {"HSE06": 25, "DD-r²SCAN": 27, "HISS": 39}, "Huang_Rhys_factor": {"HSE06": 31.0, "DD-r²SCAN": 27.0, "HISS": 25.0}}], "electron_capture": {"reaction": "W_Ti(+2) + e⁻ → W_Ti(+1)", "centre": "attractive", "energy_released_eV": {"HSE06": 0.36, "DD-r²SCAN": 0.42, "HISS": 0.77}, "barrier_rests_on_an_extended_curve_in": "HSE06, DD-r²SCAN and HISS", "barrier_on_the_curves_eV": {"DD-r²SCAN": 0.07, "HISS": 0.03}, "Marcus's_barrier_eV": {"HSE06": 0.1, "DD-r²SCAN": 0.08, "HISS": 0.03}, "absorbed_light_that_frees_the_carrier_eV": {"HSE06": 1.4, "DD-r²SCAN": 1.44, "HISS": 1.9}, "doubts_on_the_cross_section": "An attractive centre often captures much faster through its hydrogen-like states.", "direct_multiphonon_cross_section_at_300_K_cm²": {"HSE06": 1e-15, "DD-r²SCAN": 2.5e-15, "HISS": 7.5e-15}, "its_range_among_the_hybrids_in_decades": 0.9, "in_HSE06": {"coupling_eV_per_u½Å": 0.044, "coupling_taken_at": "W_Ti(+1)", "Sommerfeld_factor_at_300_K": 1.3, "coefficient_at_300_K_cm³_per_s": 1.3e-08, "cross_section_cm²": {"150 K": 3.4e-16, "450 K": 1.7e-15}, "its_activation_energy_near_300_K_eV": 0.04}}, "hole_capture": {"reaction": "W_Ti(+1) + h⁺ → W_Ti(+2)", "centre": "repulsive", "energy_released_eV": {"HSE06": 3.06, "DD-r²SCAN": 3.06, "HISS": 3.39}, "Marcus's_barrier_eV": {"HSE06": 1.06, "DD-r²SCAN": 1.12, "HISS": 1.15}, "emitted_light_eV": {"HSE06": 2.02, "DD-r²SCAN": 2.03, "HISS": 2.26}, "its_width_at_0_K_eV": {"HSE06": 0.48, "DD-r²SCAN": 0.5, "HISS": 0.56}, "doubts_on_the_cross_section": "The coupling along the line is very weak, as it is where symmetry forbids it, so other vibrations, or a band just past the edge, may carry the capture.", "direct_multiphonon_cross_section_at_300_K_cm²": {"HSE06": "under 1e-24", "DD-r²SCAN": "under 1e-24", "HISS": "under 1e-24"}, "in_HSE06": {"coupling_eV_per_u½Å": 0.0026, "coupling_taken_at": "W_Ti(+1)", "Sommerfeld_factor_at_300_K": 0.79}}, "agreement_between_methods": {"the_level_lies": {"in the gap's upper half": "HSE06, DD-r²SCAN and HISS"}, "the_lower_barrier_on_the_curves_is": {"the electron's": "HSE06, DD-r²SCAN and HISS"}, "the_electron's_capture_is": {"not inverted": "HSE06, DD-r²SCAN and HISS"}, "the_hole's_capture_is": {"inverted": "HSE06, DD-r²SCAN and HISS"}, "range_of_λ_among_the_hybrids_as_percent_of_its_mean": 14}, "atoms_in_HSE06": {"orbital_that_takes_the_carrier": "By Löwdin's projections at x = 0.5 and one k-point, which can make like atoms differ, it has 58% on W1 (mostly d), and 4% on the half of the atoms that is furthest from the defect.", "bonds_and_near_distances_that_change_most_Å_from_+2_to_+1": ["Ti5–O9 2.080 → 1.907", "O7–Ti5 1.907 → 2.072", "Ti6–O10 1.928 → 2.074", "Ti6–O8 2.048 → 1.903", "Ti2–O3 2.078 → 1.954", "O2–Ti1 2.075 → 1.953"], "columns": "atom | place at x = 0, in Å from the defect's middle | move to x = 1, in Å | moments at x = 0 and 1, in μB | Bader charges likewise", "nearest_atoms": ["W1 | 0.00 0.00 0.00 | -0.04 -0.02 0.00 | 0.00 0.69 | 3.27 2.94", "O1 | 1.30 1.31 0.00 | -0.02 -0.02 0.00 | 0.00 -0.01 | -1.20 -1.22", "O2 | 0.81 -0.96 -1.41 | 0.02 -0.02 -0.10 | 0.00 0.04 | -1.21 -1.23", "O3 | 0.81 -0.96 1.41 | 0.02 -0.02 0.10 | 0.00 0.04 | -1.21 -1.23", "O4 | -0.97 0.82 -1.41 | -0.02 0.01 -0.10 | 0.00 0.04 | -1.22 -1.23", "O5 | -0.97 0.82 1.41 | -0.02 0.01 0.10 | 0.00 0.04 | -1.22 -1.23", "Ti1 | -0.07 -0.04 -3.06 | 0.03 0.02 0.07 | 0.00 0.04 | 2.45 2.46", "Ti2 | -0.07 -0.04 3.06 | 0.04 0.02 -0.07 | 0.00 0.04 | 2.45 2.46", "O7 | -6.07 -10.67 0.00 | -0.01 0.01 0.00 | 0.00 0.00 | -1.23 -1.22", "O8 | 1.34 -3.27 0.00 | -0.01 0.01 0.00 | 0.00 0.00 | -1.22 -1.23", "Ti3 | -2.31 -2.36 1.50 | -0.04 0.01 0.02 | 0.00 0.00 | 2.47 2.46", "Ti4 | -2.39 -2.28 -1.50 | -0.01 -0.02 -0.02 | 0.00 0.00 | 2.47 2.46", "Ti5 | -4.74 -9.30 -0.01 | 0.11 0.12 0.00 | 0.00 0.00 | 2.46 2.46", "Ti6 | -0.12 -4.69 0.00 | 0.09 0.12 0.01 | 0.00 0.00 | 2.47 2.46", "Ti7 | -2.32 2.31 4.42 | -0.06 -0.11 0.01 | 0.00 0.00 | 2.46 2.46", "O9 | -3.26 -7.84 0.00 | -0.01 -0.01 0.00 | 0.00 0.00 | -1.22 -1.23", "O10 | -1.48 -6.06 0.00 | 0.00 0.00 0.00 | 0.00 0.00 | -1.22 -1.22"], "about_those_places": "The cell is periodic, and some of these atoms lie nearer to each other, or to the defect's middle, by their images in the next cell than by these places."}, "curves_in_HSE06": {"columns": "x | Q in u½Å | the cell's energy in eV above its own minimum, of W_Ti(+2) | of W_Ti(+1). Brackets mark a point that the curve leaves out, as one charge's electrons are changing their state there or before it, and a dash one that wasn't obtained.", "points": ["-1.39 | -4.55 | 2.637 | –", "-1.07 | -3.52 | 1.435 | –", "-0.75 | -2.45 | 0.635 | –", "-0.40 | -1.33 | 0.169 | (0.582)", "0.00 | 0.00 | 0.000 | (0.389)", "0.25 | 0.82 | 0.055 | (0.338)", "0.50 | 1.64 | 0.210 | 0.178", "0.75 | 2.46 | 0.455 | 0.047", "1.00 | 3.28 | 0.789 | 0.000", "1.44 | 4.72 | 1.609 | 0.166", "1.82 | 5.97 | 2.627 | 0.636", "2.17 | 7.14 | 3.913 | 1.439", "2.52 | 8.26 | 5.553 | 2.642"]}, "host_crystal": {"primitive_cell_Å": ["0.0000 0.0000 2.9532", "4.5962 0.0000 0.0000", "0.0000 4.5962 0.0000"], "supercell_matrix": [[3, 0, 2], [-3, 2, 0], [-3, 0, 2]], "nearest_image_Å": 12.8, "means_over_directions_in_r²SCAN": {"optical_permittivity": 7.0, "static_permittivity": 562.0, "mean_longitudinal_optical_phonon_meV": 95}, "masses_of_one_band_and_valley_in_HSE06": {"electron": {"density_of_states": 0.89, "harmonic_mean": 0.84}, "hole": {"density_of_states": 2.6, "harmonic_mean": 2.6}}}, "notes_on_the_results": {"notes_with_values_in_HSE06_unless_they_name_another_method": ["When the lowest W_Ti(+2) was given an electron, it relaxed to a state 0.12 eV above the lowest W_Ti(+1).", "In r²SCAN a carrier spread over the cell on relaxing, so there are no values."]}, "run_times": ["HSE06 relaxation and search for lower electronic states in our DFT code, 4 runs (144 atoms): 31 to 84 s each on one H100.", "HSE06 in our DFT code: both charges' relaxations, the points of both curves, and the searches for lower electronic states (144 atoms): 247 s on one H100.", "HSE06 relaxation of the perfect supercell, and band edges in the primitive cell, in our DFT code (144 atoms): 18 s on one H200.", "HSE06 electron–phonon couplings with the band edges in our DFT code (144 atoms): 84 s on one H100.", "DD-r²SCAN in our DFT code: both charges' relaxations, the points of both curves, and the searches for lower electronic states (144 atoms): 245 s on one H100.", "DD-r²SCAN relaxation of the perfect supercell, and band edges in the primitive cell, in our DFT code (144 atoms): 30 s on one H200.", "HISS in our DFT code: both charges' relaxations, the points of both curves, and the searches for lower electronic states (144 atoms): 248 s on one H100.", "HISS relaxation of the perfect supercell, and band edges in the primitive cell, in our DFT code (144 atoms): 29 s on one H100.", "r²SCAN in our DFT code: both charges' relaxations, the points of both curves, and the searches for lower electronic states (144 atoms): 1,296 s on 32 vCPUs (AMD EPYC 9755).", "r²SCAN relaxation of the perfect supercell, and band edges in the primitive cell, in our DFT code (144 atoms): 14 s on 32 vCPUs (AMD EPYC)."]}